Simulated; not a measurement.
{"material": "amorphous La₀.₆Al₀.₄O₁.₅ on InGaSb₂", "family": "amorphous insulators on silicon, germanium and other cubic channels", "design": {"channel": "InGaSb2", "host": "La", "guest": "Al", "share": 0.4, "nitrogen": 0}, "what": "one cell of amorphous La₀.₆Al₀.₄O₁.₅", "formula": "Al16La24O60", "method": "Quenched from the melt with the learned potential PET-MAD, which also gave the vibrations, and relaxed with its cell in r²SCAN (our DFT code). The gap with vibrations is from one snapshot, so its difference from the gap at rest is noisy. A gap is at Γ. It passes over one filled level for every 20 anions, and up to as many empty ones that are spread over fewer than ten atoms. The optical permittivity is from r²SCAN in VASP.", "check_against_measurements": {"summary": "This method failed its check, against internal photoemission from one group on 12 channels and photoemission from seven groups on silicon. Between channels, a change in the insulator's conduction edge over the channel's valence edge was 0.68 eV off (root mean square), where 0.5 was allowed and predicting no change gives 0.70. A change of insulator was 0.69 eV off for electrons, against 0.64, and 0.87 for holes, against 0.92. Without silica, both were about twice as far off as predicting no change. Against internal photoemission, the conduction edges of insulators other than silica lay 0.5 eV too low on silicon, on average, and 0.5 eV too high on germanium. Barriers for holes were 0.7 eV too high on average, and Al₂O₃'s and HfO₂'s on silicon 0.9 to 2.3 eV too high. Nine of the alloy channels weren't compared, SiGe among them. The channel's gap, which the barrier for electrons subtracts, is unchecked, as are the density, the permittivity and the bonds.", "properties": {}}, "caveats": ["By our own rule, a cell is partly crystallised if its cations' strongest Bragg peak is over half a perfect crystal's. Glassy ones have 0.15 to 0.4 of it, and some lie between.", "The hybrid's gaps of these glasses can miss those of real films by about 2 eV either way. Silica's is 9.9 eV against a measured 8.9 (Afanas'ev and Stesmans, 2000)."], "quench_ps": 14.1, "partly_crystallised": false, "density_g_cm3": 5.048, "optical_permittivity_zz": 3.596, "gap_ev": {"r2scan": 4.144, "hse06": 5.16, "dielectric_dependent_pbe0": 6.144, "dielectric_dependent_pbe0_with_vibrations": 5.96}, "cations": {"Al": {"anions_around": 4.188, "median_bond_angstrom": 1.777}, "La": {"anions_around": 6.708, "median_bond_angstrom": 2.468}}, "largest_force_left_ev_angstrom": 0.054, "structure_from_learned_potential": {"lattice_angstrom": [[11.591, 0.0, 0.0], [0.0, 11.591, 0.0], [0.0, 0.0, 11.591]], "sites_fractional": [["O", 0.0872, 0.7854, 0.7721], ["Al", 0.705, 0.1796, 0.1394], ["La", 0.5435, 0.7268, 0.796], ["O", 0.0386, 0.9133, 0.3629], ["Al", 1.0, 0.7714, 0.317], ["O", 0.6506, 0.084, 0.2407], ["La", 0.3613, 0.5107, 0.8974], ["Al", 0.5884, 0.499, 0.6431], ["O", 0.3608, 0.0407, 0.3354], ["La", 0.186, 0.2214, 0.0798], ["La", 0.6906, 0.0488, 0.6241], ["O", 0.6654, 0.8498, 0.6935], ["O", 0.726, 0.5786, 0.3052], ["O", 0.7744, 0.4811, 0.9876], ["O", 0.7191, 0.2458, 0.5361], ["La", 0.9054, 0.3624, 0.0957], ["O", 0.4924, 0.4483, 0.2661], ["O", 0.0655, 0.2041, 0.9213], ["La", 0.0586, 0.6449, 0.6173], ["O", 0.0539, 0.2897, 0.2267], ["O", 0.6108, 0.1809, 0.7613], ["Al", 0.2435, 0.6572, 0.1746], ["O", 0.3533, 0.2341, 0.223], ["O", 0.3721, 0.9296, 0.5349], ["O", 0.8496, 0.1552, 0.1057], ["O", 0.3339, 0.0879, 0.0107], ["O", 0.4077, 0.9899, 0.8145], ["O", 0.7113, 0.3173, 0.2055], ["O", 0.5813, 0.0526, 0.458], ["La", 0.9854, 0.1164, 0.3046], ["La", 0.4392, 0.1946, 0.8615], ["La", 0.5994, 0.2749, 0.3964], ["O", 0.8666, 0.9998, 0.7338], ["O", 0.9273, 0.5269, 0.209], ["O", 0.8729, 0.7587, 0.611], ["O", 0.2857, 0.3593, 0.3771], ["La", 0.0566, 0.8747, 0.0764], ["O", 0.3691, 0.3923, 0.0659], ["Al", 0.3496, 0.9469, 0.9476], ["La", 0.0932, 0.3622, 0.8061], ["O", 0.6603, 0.7831, 0.4456], ["O", 0.8977, 0.9172, 0.9762], ["O", 0.5364, 0.4372, 0.5148], ["La", 0.8755, 0.8005, 0.8172], ["Al", 0.3524, 0.3999, 0.2269], ["O", 0.4642, 0.5332, 0.7229], ["La", 0.7228, 0.9103, 0.3172], ["La", 0.5567, 0.6228, 0.3729], ["Al", 0.0786, 0.5789, 0.9734], ["O", 0.1522, 0.812, 0.5419], ["La", 0.58, 0.4167, 0.0803], ["La", 0.2421, 0.875, 0.3808], ["O", 0.1675, 0.1494, 0.4109], ["Al", 0.7213, 0.7583, 0.5823], ["O", 0.1343, 0.7405, 0.2444], ["O", 0.2009, 0.5414, 0.523], ["La", 0.3287, 0.4051, 0.5802], ["La", 0.4651, 0.0608, 0.1619], ["O", 0.736, 0.6584, 0.8519], ["O", 0.3736, 0.727, 0.2114], ["O", 0.1561, 0.5767, 0.8363], ["O", 0.2144, 0.8798, 0.9356], ["La", 0.2588, 0.9137, 0.6955], ["Al", 0.6716, 0.3083, 0.8148], ["O", 0.8181, 0.9838, 0.466], ["O", 0.3987, 0.1974, 0.4917], ["Al", 0.435, 0.0483, 0.4709], ["O", 0.9271, 0.5011, 0.7552], ["La", 0.8945, 0.1058, 0.905], ["Al", 0.795, 0.5161, 0.8344], ["La", 0.106, 0.4508, 0.3568], ["Al", 0.303, 0.2018, 0.3664], ["Al", 0.1125, 0.1795, 0.5509], ["Al", 0.4859, 0.7476, 0.1058], ["O", 0.2446, 0.5152, 0.2212], ["O", 0.8176, 0.2844, 0.8496], ["O", 0.6133, 0.761, 0.1886], ["O", 0.4516, 0.8811, 0.0386], ["Al", 0.8668, 0.5514, 0.3476], ["O", 0.6408, 0.633, 0.6073], ["O", 0.2004, 0.6651, 0.0258], ["La", 0.7919, 0.6628, 0.1024], ["O", 0.9045, 0.4373, 0.4389], ["O", 0.9662, 0.678, 0.9866], ["O", 0.1435, 0.0668, 0.6449], ["O", 0.5843, 0.188, 0.0449], ["Al", 0.2003, 0.7339, 0.8697], ["O", 0.1215, 0.3216, 0.6022], ["O", 0.074, 0.4329, 0.0027], ["O", 0.9654, 0.1644, 0.5158], ["O", 0.9667, 0.655, 0.4056], ["La", 0.9782, 0.9476, 0.5703], ["O", 0.8916, 0.8011, 0.2153], ["O", 0.1036, 0.0524, 0.1545], ["La", 0.8745, 0.3344, 0.5983], ["O", 0.3392, 0.7304, 0.8086], ["O", 0.2975, 0.3422, 0.7939], ["O", 0.5503, 0.3662, 0.8895], ["O", 0.7008, 0.4351, 0.7272], ["O", 0.504, 0.6351, 0.0024]]}, "structure_after_r2scan": {"lattice_angstrom": [[11.537, 0.294, 0.016], [0.294, 11.456, -0.221], [0.016, -0.221, 11.773]], "sites_fractional": [["O", 0.0924, 0.7757, 0.7565], ["Al", 0.7164, 0.1723, 0.1501], ["La", 0.5438, 0.7736, 0.8287], ["O", 0.0329, 0.924, 0.363], ["Al", 0.9996, 0.7814, 0.3134], ["O", 0.6497, 0.0965, 0.2563], ["La", 0.368, 0.5056, 0.8963], ["Al", 0.5699, 0.5201, 0.6441], ["O", 0.3859, 0.0352, 0.3239], ["La", 0.1849, 0.2146, 0.0784], ["La", 0.702, 0.0704, 0.631], ["O", 0.6647, 0.876, 0.7117], ["O", 0.7248, 0.5901, 0.2864], ["O", 0.7814, 0.4687, 0.9787], ["O", 0.7248, 0.2545, 0.5191], ["La", 0.9121, 0.3637, 0.1042], ["O", 0.4968, 0.4423, 0.2662], ["O", 0.0294, 0.2178, 0.9393], ["La", 0.0463, 0.6423, 0.5998], ["O", 0.0606, 0.2905, 0.2318], ["O", 0.556, 0.211, 0.7126], ["Al", 0.2505, 0.6594, 0.1777], ["O", 0.3585, 0.2259, 0.2123], ["O", 0.3708, 0.9294, 0.5202], ["O", 0.8649, 0.1479, 0.1268], ["O", 0.3331, 0.0811, 0.0062], ["O", 0.4104, 0.9622, 0.8157], ["O", 0.714, 0.3188, 0.2024], ["O", 0.5917, 0.0275, 0.4734], ["La", 0.9867, 0.1208, 0.3066], ["La", 0.4395, 0.1903, 0.8668], ["La", 0.5978, 0.2862, 0.3871], ["O", 0.8792, 0.9965, 0.7425], ["O", 0.9356, 0.5325, 0.2133], ["O", 0.8543, 0.7443, 0.6233], ["O", 0.2908, 0.3554, 0.3683], ["La", 0.0499, 0.8799, 0.0777], ["O", 0.3841, 0.3871, 0.0654], ["Al", 0.3361, 0.9386, 0.9433], ["La", 0.089, 0.362, 0.8156], ["O", 0.6563, 0.7656, 0.4618], ["O", 0.8909, 0.926, 0.9756], ["O", 0.5539, 0.4722, 0.5015], ["La", 0.8823, 0.801, 0.8192], ["Al", 0.3594, 0.3937, 0.2212], ["O", 0.4395, 0.4886, 0.7077], ["La", 0.7125, 0.91, 0.3424], ["La", 0.5486, 0.6242, 0.367], ["Al", 0.0899, 0.581, 0.9869], ["O", 0.1558, 0.8035, 0.5261], ["La", 0.5886, 0.4229, 0.0781], ["La", 0.2379, 0.8971, 0.3693], ["O", 0.1845, 0.1381, 0.4105], ["Al", 0.701, 0.7648, 0.6042], ["O", 0.1356, 0.746, 0.2438], ["O", 0.1872, 0.5227, 0.5238], ["La", 0.3244, 0.3853, 0.5786], ["La", 0.482, 0.0486, 0.1484], ["O", 0.7392, 0.6716, 0.8753], ["O", 0.3789, 0.7279, 0.2198], ["O", 0.158, 0.5713, 0.847], ["O", 0.2012, 0.8767, 0.9301], ["La", 0.2686, 0.8888, 0.6777], ["Al", 0.6449, 0.3161, 0.7764], ["O", 0.821, 0.9818, 0.4804], ["O", 0.4111, 0.1972, 0.4773], ["Al", 0.4458, 0.0424, 0.4655], ["O", 0.9184, 0.4913, 0.7598], ["La", 0.8656, 0.113, 0.909], ["Al", 0.7861, 0.5233, 0.8369], ["La", 0.1097, 0.4593, 0.3465], ["Al", 0.3131, 0.1958, 0.355], ["Al", 0.1234, 0.1687, 0.5496], ["Al", 0.4863, 0.7485, 0.1129], ["O", 0.2534, 0.5171, 0.2214], ["O", 0.7816, 0.2409, 0.7729], ["O", 0.6105, 0.7958, 0.1839], ["O", 0.4418, 0.8669, 0.0282], ["Al", 0.8634, 0.5659, 0.3457], ["O", 0.5995, 0.6662, 0.6565], ["O", 0.2122, 0.6643, 0.0318], ["La", 0.7919, 0.6757, 0.0997], ["O", 0.906, 0.4596, 0.444], ["O", 0.9747, 0.6858, 0.9925], ["O", 0.1527, 0.0496, 0.6343], ["O", 0.6189, 0.1549, 0.0345], ["Al", 0.1985, 0.7281, 0.8624], ["O", 0.1353, 0.3053, 0.618], ["O", 0.081, 0.4354, 0.0149], ["O", 0.9757, 0.1648, 0.5134], ["O", 0.9588, 0.674, 0.4025], ["La", 0.9834, 0.9437, 0.5747], ["O", 0.8892, 0.8116, 0.2143], ["O", 0.1221, 0.0462, 0.1655], ["La", 0.8743, 0.3405, 0.5934], ["O", 0.3442, 0.7184, 0.8138], ["O", 0.289, 0.3241, 0.8273], ["O", 0.5534, 0.3594, 0.8918], ["O", 0.6866, 0.4552, 0.7282], ["O", 0.5183, 0.6252, 0.0219]]}, "run_times": ["r²SCAN and HSE06 on the channel's crystal in our DFT code (8 atoms): 296 s on 16 vCPUs (Intel Xeon).", "melt, quench and vibrations of the glass with PET-MAD, 6 runs (100 atoms): 806 to 864 s each on 4 vCPUs (Intel Xeon).", "r²SCAN relaxation of the glass in our DFT code, 6 runs (100 atoms): 93 to 363 s each on 16 vCPUs (AMD EPYC, Intel Xeon).", "levels of the glass in our DFT code, once with HSE06 and twice with dielectric-dependent PBE0, 6 runs (100 atoms): 216 to 385 s each on 16 vCPUs (AMD EPYC).", "melt and quench of the insulator on the channel with PET-MAD, 10 runs (265 atoms): 784 to 1,376 s each on 16 vCPUs (AMD EPYC, Intel Xeon).", "r²SCAN relaxation of the stack in our DFT code, 10 runs (265 atoms): 485 to 908 s each on 16 vCPUs (AMD EPYC, Intel Xeon)."]}